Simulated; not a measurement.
{"formula": "Tl3PS4", "space_group": "Pnma", "property": "phonon spectrum", "method": {"name": "harmonic phonons by finite displacements in r²SCAN+rVV10", "program": "The DFT code for the forces and phonopy 4.13 for the interpolation, with our own scripts for the force constants and sums", "known_error": "In our tests of r²SCAN on insulators without moments, the highest optical frequency at Γ, without any longitudinal shift, was typically 1.3% from the measured one (91 crystals) and the entropy at 298 K 1.2% (62), with nine in ten within about 6 and 4%, but one soft polar mode was 30% too low."}, "notes": ["The force constants are from frozen waves at 8 distinct wavevectors, on a superlattice that is at least 17 Å across.", "The LO–TO splitting is from Born charges and ε∞ found by perturbation theory with r²SCAN.", "The optical frequencies at Γ are without the shift of the longitudinal modes.", "The sums over the modes are given whether or not the crystal survives to each temperature, and leave out anharmonicity and thermal expansion.", "An instability between the calculated wavevectors could be missed, as could a weak one to a uniform strain.", "The Debye temperature is that of a Debye spectrum with the same mean frequency, and can lie far from the usual one, which rests on the sound waves.", "The dispersion's lines are in the reciprocal axes of the conventional cell, and run from Γ up to the wave that doubles the primitive cell. A point with * is interpolated, which is least sure for the lowest branches, and can make a real mode imaginary. At ζ = 0 the longitudinal modes have their shift for that direction. Only the lowest and the highest modes are listed, and … stands for the rest.", "Wavevectors q are in the reciprocal axes of the conventional cell.", "The vibrations are calculated without spin–orbit coupling, which can shift them with such heavy atoms.", "The remaining notes are on the crystal's structure and ground state.", "The gap in r²SCAN+rVV10 is typically 20 to 30% too narrow, by our tests.", "With spin–orbit coupling a gap in r²SCAN+rVV10 is usually too narrow, so it needn't be nearer the real one than the gap without."], "caution": "The crystal's structure or ground state is in some doubt; see the notes after the results.", "structure": {"cell": {"a": 8.758, "b": 10.754, "c": 8.992}, "sites": [["Tl", "4c", 0.1172, 0.25, 0.1114], ["Tl", "8d", 0.0571, 0.5474, 0.3029], ["P", "4c", 0.2222, 0.25, 0.5284], ["S", "4c", 0.0068, 0.25, 0.4396], ["S", "4c", 0.2003, 0.25, 0.7576], ["S", "8d", 0.161, 0.5939, 0.9659]], "relaxed_in": "r²SCAN+rVV10", "starting_structure": "a measured one from the Crystallography Open Database"}, "values": {"has_imaginary_modes": false, "highest_frequency_cm-1": 552, "optical_frequencies_at_gamma_cm-1": [18, 19, 23, 26, 29, 29, 31, 31, 33, 33, 33, 34, 36, 38, 40, 42, 42, 42, 43, 44, 46, 46, 46, 46, 46, 49, 50, 50, 50, 55, 57, 62, 70, 79, 82, 83, 86, 87, 97, 98, 100, 101, 103, 105, 110, 110, 119, 121, 122, 125, 126, 126, 130, 130, 130, 134, 138, 185, 193, 201, 202, 203, 203, 206, 210, 251, 252, 254, 255, 255, 257, 258, 265, 266, 268, 269, 269, 408, 408, 409, 409, 503, 504, 509, 510, 529, 531, 531, 533, 533, 538, 539, 545], "highest_longitudinal_frequency_at_gamma_cm-1": 552, "frequencies_at_zone_boundary_cm-1": {"q = (0, 1/2, 0)": [13, 13, 17, 17, 22, 22, 28, 28, 29, 29, 33, 33, 35, 35, 36, 36, 36, 36, 42, 42, 42, 42, 44, 44, 46, 46, 48, 48, 49, 49, 52, 52, 59, 59, 59, 59, 82, 82, 86, 86, 96, 96, 102, 102, 108, 108, 108, 108, 118, 118, 123, 123, 126, 126, 128, 128, 129, 129, 137, 137, 193, 193, 194, 194, 206, 206, 209, 209, 252, 252, 254, 254, 258, 258, 266, 266, 266, 266, 267, 267, 408, 408, 408, 408, 506, 506, 507, 507, 530, 530, 532, 532, 538, 538, 549, 549], "q = (0, 0, 1/2)": [14, 14, 20, 20, 21, 21, 29, 29, 34, 34, 34, 34, 36, 36, 37, 37, 38, 38, 40, 40, 42, 42, 45, 45, 45, 45, 46, 46, 50, 50, 51, 51, 54, 54, 67, 67, 79, 79, 92, 92, 95, 95, 100, 100, 105, 105, 109, 109, 118, 118, 118, 118, 124, 124, 132, 132, 134, 134, 141, 141, 193, 193, 199, 199, 201, 201, 208, 208, 252, 252, 254, 254, 255, 255, 264, 264, 264, 264, 268, 268, 408, 408, 409, 409, 507, 507, 519, 519, 530, 530, 533, 533, 533, 533, 541, 541], "q = (1/2, 0, 0)": [16, 16, 21, 21, 22, 22, 27, 27, 34, 34, 34, 34, 34, 34, 35, 35, 40, 40, 42, 42, 44, 44, 45, 45, 47, 47, 47, 47, 51, 51, 51, 51, 53, 53, 66, 66, 80, 80, 88, 88, 93, 93, 97, 97, 110, 110, 111, 111, 117, 117, 121, 121, 126, 126, 129, 129, 130, 130, 135, 135, 187, 187, 202, 202, 205, 205, 212, 212, 251, 251, 257, 257, 257, 257, 263, 263, 265, 265, 268, 268, 408, 408, 409, 409, 502, 502, 509, 509, 533, 533, 533, 533, 541, 541, 546, 546], "q = (0, 1/2, 1/2)": [19, 19, 20, 20, 25, 25, 27, 27, 29, 29, 33, 33, 36, 36, 38, 38, 38, 38, 42, 42, 43, 43, 43, 43, 46, 46, 49, 49, 50, 50, 53, 53, 55, 55, 62, 62, 82, 82, 86, 86, 93, 93, 105, 105, 106, 106, 111, 111, 116, 116, 120, 120, 125, 125, 128, 128, 137, 137, 138, 138, 191, 191, 198, 198, 204, 204, 210, 210, 252, 252, 256, 256, 257, 257, 263, 263, 264, 264, 267, 267, 408, 408, 408, 408, 507, 507, 514, 514, 531, 531, 532, 532, 539, 539, 541, 541], "q = (1/2, 1/2, 1/2)": [19, 19, 19, 19, 29, 29, 29, 29, 31, 31, 31, 31, 37, 37, 37, 37, 40, 40, 40, 40, 43, 43, 43, 43, 47, 47, 47, 47, 52, 52, 52, 52, 63, 63, 63, 63, 86, 86, 86, 86, 90, 90, 90, 90, 108, 108, 108, 108, 121, 121, 121, 121, 126, 126, 126, 126, 139, 139, 139, 139, 193, 193, 193, 193, 210, 210, 210, 210, 253, 253, 253, 253, 258, 258, 258, 258, 266, 266, 266, 266, 408, 408, 408, 408, 507, 507, 507, 507, 532, 532, 532, 532, 542, 542, 542, 542], "q = (1/2, 0, 1/2)": [19, 19, 20, 20, 28, 28, 31, 31, 31, 31, 33, 33, 37, 37, 38, 38, 38, 38, 40, 40, 42, 42, 44, 44, 48, 48, 50, 50, 51, 51, 52, 52, 55, 55, 66, 66, 84, 84, 88, 88, 89, 89, 92, 92, 109, 109, 115, 115, 117, 117, 118, 118, 125, 125, 126, 126, 137, 137, 139, 139, 191, 191, 202, 202, 203, 203, 210, 210, 251, 251, 255, 255, 258, 258, 261, 261, 265, 265, 266, 266, 408, 408, 409, 409, 506, 506, 510, 510, 533, 533, 534, 534, 540, 540, 541, 541], "q = (1/2, 1/2, 0)": [20, 20, 20, 20, 25, 25, 25, 25, 29, 29, 29, 29, 37, 37, 37, 37, 40, 40, 40, 40, 45, 45, 45, 45, 49, 49, 49, 49, 50, 50, 50, 50, 59, 59, 59, 59, 86, 86, 86, 86, 92, 92, 92, 92, 107, 107, 107, 107, 122, 122, 122, 122, 127, 127, 127, 127, 133, 133, 133, 133, 195, 195, 195, 195, 208, 208, 208, 208, 254, 254, 254, 254, 259, 259, 259, 259, 267, 267, 267, 267, 408, 408, 408, 408, 505, 505, 505, 505, 532, 532, 532, 532, 544, 544, 544, 544]}, "dispersion_cm-1": {"(ζ, 0, 0)": {"ζ = 0": [0, 0, 0, 18, 19, 23, 26, 29, 29, 31, 31, 33, 33, 33, 34, 36, 38, "…", 533, 533, 538, 539, 545, 551], "ζ = 1/4*": [10, 12, 18, 20, 22, 22, 27, 27, 30, 31, 32, 34, 34, 35, 36, "…", 533, 539, 541, 544, 550], "ζ = 1/2": [16, 16, 21, 21, 22, 22, 27, 27, 34, 34, 34, 34, 34, 34, 35, 35, 40, 40, 42, 42, 44, 44, 45, 45, 47, 47, 47, 47, 51, 51, "…", 509, 509, 533, 533, 533, 533, 541, 541, 546, 546]}, "(0, ζ, 0)": {"ζ = 0": [0, 0, 0, 18, 19, 23, 29, 29, 29, 31, 31, 33, 33, 33, 34, 36, 38, "…", 533, 538, 539, 545, 552], "ζ = 1/4*": [5, 9, 17, 18, 20, 25, 25, 25, 28, 32, 32, 34, 34, 34, 35, "…", 533, 538, 538, 547, 551], "ζ = 1/2": [13, 13, 17, 17, 22, 22, 28, 28, 29, 29, 33, 33, 35, 35, 36, 36, 36, 36, 42, 42, 42, 42, 44, 44, 46, 46, 48, 48, 49, 49, "…", 507, 507, 530, 530, 532, 532, 538, 538, 549, 549]}, "(0, 0, ζ)": {"ζ = 0": [0, 0, 0, 18, 19, 23, 26, 29, 29, 31, 31, 33, 33, 33, 34, 36, 38, "…", 531, 533, 533, 538, 539, 545], "ζ = 1/4*": [6, 11, 17, 19, 22, 22, 27, 28, 32, 32, 33, 33, 34, 35, 36, "…", 531, 533, 533, 537, 539, 544], "ζ = 1/2": [15, 15, 20, 20, 21, 21, 29, 29, 34, 34, 34, 34, 36, 36, 37, 37, 38, 38, 40, 40, 42, 42, 45, 45, 45, 45, 46, 46, 50, 50, "…", 519, 519, 530, 530, 533, 533, 533, 533, 541, 541]}}, "density_of_states": {"bin_width_cm-1": 40, "percent_of_modes": [19, 18, 14, 11, 4, 5, 12, 0, 0, 0, 4, 0, 4, 8]}, "mean_frequency_cm-1": 175, "mean_frequency_by_element_cm-1": {"Tl": 44, "P": 394, "S": 218}, "debye_temperature_of_the_mean_frequency_K": 335, "widest_gap_cm-1": 137, "branch_groups": [{"branches": 36, "range_cm-1": [0, 70], "kinetic_energy_percent": {"Tl": 94}}, {"branches": 24, "range_cm-1": [78, 143], "kinetic_energy_percent": {"S": 81}}, {"branches": 8, "range_cm-1": [185, 212], "kinetic_energy_percent": {"S": 99}}, {"branches": 12, "range_cm-1": [251, 271], "kinetic_energy_percent": {"S": 86, "P": 14}}, {"branches": 4, "range_cm-1": [408, 410], "kinetic_energy_percent": {"S": 100}}, {"branches": 4, "range_cm-1": [502, 521], "kinetic_energy_percent": {"P": 63, "S": 36}}, {"branches": 8, "range_cm-1": [529, 552], "kinetic_energy_percent": {"P": 64, "S": 36}}], "zero_point_energy_meV_per_atom": 32.5, "vibrational_free_energy_meV_per_atom": {"50 K": 30, "100 K": 22, "200 K": -6, "298 K": -45, "600 K": -205, "1000 K": -476}, "vibrational_entropy_J_per_K_mol_atoms": {"50 K": 10.6, "100 K": 20.3, "200 K": 33.3, "298 K": 42.0, "600 K": 58.5, "1000 K": 71.1}, "isochoric_heat_capacity_J_per_K_mol_atoms": {"50 K": 11.5, "100 K": 16.5, "200 K": 20.9, "298 K": 22.7, "600 K": 24.3, "1000 K": 24.7}, "isochoric_specific_heat_at_298_K_J_per_g_K": 0.235, "mean_on_site_force_constant_N_per_m": {"Tl": 30, "P": 345, "S": 124}, "rms_displacement_along_one_axis_at_298_K_Å": {"Tl": 0.184, "P": 0.135, "S": 0.159}, "rms_displacement_along_one_axis_at_0_K_Å": {"Tl": 0.048, "P": 0.051, "S": 0.061}, "rms_displacement_by_axis_at_298_K_Å": {"Tl": {"a": 0.17, "b": 0.206, "c": 0.175}, "P": {"a": 0.121, "b": 0.154, "c": 0.127}, "S": {"a": 0.146, "b": 0.176, "c": 0.154}}}, "ground_state": {"method": "r²SCAN+rVV10", "program": "dft", "energy_above_hull_meV_per_atom": 0, "magnetic_order": "none"}, "notes_on_the_results": {"notes": ["The zone's boundary is listed only where a wave doubles the cell. The softest mode there has 79% of its kinetic energy on Tl and 17% on S.", "The remaining notes are on the crystal's structure and ground state.", "The ground state's band edges weren't searched for again with spin–orbit coupling, so its gap with that may be too wide."]}, "run_times": {"this_property": ["r²SCAN+rVV10 single point, 119 runs: from 15 s (32 atoms, 32 k-points) to 3.1 min (64 atoms, 16 k-points) on 16 vCPUs, summing to 2.3 h.", "r²SCAN DFPT permittivity and Born charges with their ground state (32 atoms, 3×3×3 k-mesh, further k-points of its own for the field's response): 34 s on 16 vCPUs (AMD EPYC).", "phonopy, phonon spectrum and thermal properties from given force constants (32 atoms): 15 s on 4 vCPUs (Intel Xeon).", "phonopy, phonon density of states from given force constants (32 atoms): 4 s on 4 vCPUs (Intel Xeon).", "phonopy, phonon dispersion from given force constants (32 atoms): 3 s on 4 vCPUs (Intel Xeon).", "Together these used 38 vCPU-hours."]}}